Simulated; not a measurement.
{"formula": "TiMoTe3F", "space_group": "P3m1", "property": "infrared spectrum", "method": {"name": "r²SCAN+rVV10, from the harmonic vibrations at Γ and the Born charges, with those charges from Berry phases, and with the electronic permittivity in HSE06", "program": "dft", "known_error": "In our tests of r²SCAN on 200 measured infrared and Raman lines of 41 crystals, half of the frequencies were within 1.6% and nine in ten within 7%, soft ones worst, but no intensity was compared with a measurement; none of those tests was on a magnet."}, "notes": ["In our tests HSE06's electronic permittivity was 5% below the measured one in MnO, and 7 to 25% below PBEsol+U's in four oxides.", "By symmetry, the optical modes are 5A1 + 5E, seen in both Raman and infrared spectra.", "Only a few kinds of bond are examined in naming a mode's motion, so it may also stretch others.", "The lines are at their harmonic, transverse frequencies. Stability away from Γ wasn't calculated. Intensities are areas, averaged over directions and for a mole of the formula as it's written. A relative one has the largest as 100. Brackets give the direction of the field that is absorbed. Only the main shares of the kinetic energy are given.", "The values leave out spin–orbit coupling.", "The remaining notes are on the crystal's structure and ground state.", "Without a U, the gap in r²SCAN+rVV10 of a compound with moments on an open d shell can be several times too narrow.", "With spin–orbit coupling a gap in r²SCAN+rVV10 is usually too narrow, so it needn't be nearer the real one than the gap without.", "r²SCAN+rVV10 can choose the wrong magnetic order, or give one to a crystal that really has none."], "caution": "The crystal's structure or ground state is in some doubt; see the notes after the results.", "values": {"infrared_active_lines": 10, "strongest_line_cm-1": 376, "its_intensity_km_per_mol": 377, "total_intensity_km_per_mol": 1032, "highest_polar_longitudinal_frequency_cm-1": 406, "lines": [{"frequency_cm-1": 27, "symmetry": "E (⊥ c)", "relative_intensity": 0, "raman_active": true, "kinetic_energy": "Te 72%, Ti 15%"}, {"frequency_cm-1": 45, "symmetry": "A1 (∥ c)", "relative_intensity": 0, "raman_active": true, "kinetic_energy": "Te 69%, Ti 16%"}, {"frequency_cm-1": 115, "symmetry": "E (⊥ c)", "relative_intensity": 25, "raman_active": true, "kinetic_energy": "F 59%, Te 34%"}, {"frequency_cm-1": 122, "symmetry": "E (⊥ c)", "relative_intensity": 5, "raman_active": true, "kinetic_energy": "Te 86%"}, {"frequency_cm-1": 178, "symmetry": "A1 (∥ c)", "relative_intensity": 0, "raman_active": true, "kinetic_energy": "Te 100%"}, {"frequency_cm-1": 211, "symmetry": "E (⊥ c)", "relative_intensity": 59, "raman_active": true, "kinetic_energy": "Ti 67%, F 21%", "motion": "stretches Ti–F"}, {"frequency_cm-1": 242, "symmetry": "E (⊥ c)", "relative_intensity": 77, "raman_active": true, "kinetic_energy": "Mo 73%, Te 27%"}, {"frequency_cm-1": 262, "symmetry": "A1 (∥ c)", "relative_intensity": 0, "raman_active": true, "kinetic_energy": "Ti 45%, Te 33%, F 22%"}, {"frequency_cm-1": 295, "symmetry": "A1 (∥ c)", "relative_intensity": 6, "raman_active": true, "kinetic_energy": "Mo 72%, Te 28%"}, {"frequency_cm-1": 376, "symmetry": "A1 (∥ c)", "relative_intensity": 100, "raman_active": true, "kinetic_energy": "F 69%, Ti 30%", "motion": "stretches Ti–F"}]}, "structure": {"cell": {"a": 3.475, "c": 12.886}, "sites": [["Ti", "1a", 0, 0, 0], ["Mo", "1b", "1/3", "2/3", 0.4371], ["Te", "1a", 0, 0, 0.2966], ["Te", "1a", 0, 0, 0.5787], ["Te", "1b", "1/3", "2/3", 0.8548], ["F", "1b", "1/3", "2/3", 0.0824]], "relaxed_in": "r²SCAN+rVV10", "starting_structure": "a calculated one, made by putting other elements into a structure from the Materials Project or the Crystallography Open Database and relaxing it with the learned potential PET-OMat"}, "ground_state": {"method": "r²SCAN+rVV10", "program": "dft", "energy_above_hull_meV_per_atom": 229, "magnetic_order": "ferromagnetic", "kind_of_order_is_decided_in_this_method": false}, "notes_on_the_results": {"notes": ["The Born charges, as means over directions and each element's atoms, are 1.77 for Ti, −2.50 for Mo, 0.84 for Te and −1.81 for F. A line's dipole needn't follow from the mean Born charges, since their principal values run from 1.46 to 2.38 for Ti, from −3.22 to −1.05 for Mo, from −0.03 to 1.70 for Te and from −2.30 to −1.56 for F.", "The remaining notes are on the crystal's structure and ground state.", "The crystal's relaxation moved far from the starting structure.", "The magnetic order is undecided, since the lowest states are too close to rank with confidence."]}, "run_times": {"this_property": ["r²SCAN+rVV10 finite-difference Γ-point phonons with their ground state (6 atoms, 225 k-points, spin-polarised): 77 s on 16 vCPUs (AMD EPYC).", "r²SCAN+rVV10 single point with Berry-phase polarisation (6 atoms, 363 k-points, spin-polarised): 27 s on 4 vCPUs (AMD EPYC).", "r²SCAN+rVV10 single point with Berry-phase polarisation, 12 runs (6 atoms, 363 k-points, spin-polarised): 9 to 17 s each on 16 vCPUs (AMD EPYC), summing to 2.6 min.", "HSE06 single point (6 atoms, 98 k-points, spin-polarised): 35 s on 16 vCPUs (Intel Xeon).", "HSE06 DFPT permittivity and Born charges with their ground state (6 atoms, 98 k-points, 128-point k-mesh for the field's response in a reduced basis, 784-point k-mesh for the sum of the electric susceptibility, 16-point k-mesh for the exact exchange in that response, spin-polarised): 26 min on 32 vCPUs (AMD EPYC).", "Together these used 15 vCPU-hours."]}}